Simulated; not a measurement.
{"formula": "DyCoSn", "space_group": "Pnma", "property": "electric field gradients and quadrupole couplings", "method": {"name": "r²SCAN", "program": "our DFT code", "known_error": "In our tests on 74 crystals, none a known magnet or with a U, 83 quadrupole couplings lay typically 10% from the measured ones, but small ones can be far off, and in four salts with nearly degenerate d orbitals Fe's Mössbauer splittings were mostly 1.6 to 3 times too large."}, "notes": ["The gradients are for atoms at rest. Vzz is the tensor's principal value of largest size. A coupling is the size of eQVzz/h, for the isotope's tabulated quadrupole moment Q (Stone, IAEA, INDC(NDS)-0833, 2021).", "Spin–orbit coupling is left out, which can move the gradients at and beside Sn. In our tests it moved some heavy elements' by next to nothing, and Bi's in Bi₂Se₃ by over half.", "The gradients are those of the magnetic state, whose order, uneven filling of the orbitals or slight distortion can give a site a gradient or an asymmetry that the structure's symmetry forbids. Where it makes a site's atoms differ, the largest is given. An NQR line leaves out the hyperfine field of that order, which would split it.", "In our tests on five metals of lanthanides with 4f in the core, each relaxed in both codes, our DFT code's and VASP's gradients at atoms other than the lanthanide and Pt differed by up to a quarter, and small ones and their asymmetries by more.", "Any hyperfine field from the 4f moments of Dy is left out.", "The remaining notes are on the crystal's structure and ground state.", "Dy is calculated as trivalent, with its 4f electrons held in the core, so their moment and levels are left out. Its PAW file is pslibrary's, regenerated with an added f projector that was set by agreement with VASP.", "r²SCAN puts the magnetic metals Cr, Fe and Co too low in energy beside many of their compounds, so one that has been made can seem unstable, most of all where that element is among its competing phases.", "A non-collinear magnetic order, of which none was calculated, may be lower.", "The ground state's values with spin–orbit coupling are our DFT code's without it, plus the changes that VASP finds in r²SCAN, since our DFT code can't add it with our PAW files that hold 4f electrons in the core.", "r²SCAN can give a metal moments that are too large, or that the real one lacks, and can choose the wrong order."], "caution": "Some of these results are doubtful; see the notes after them.", "values": {"sites": {"Dy": {"Vzz_1e21_V_per_m2": null}, "Co": {"Vzz_1e21_V_per_m2": 3.83, "asymmetry": 0.31, "Vzz_axis": "at 89° to its shortest bond (to Sn)", "isotope": "59Co", "quadrupole_coupling_size_MHz": 38.9, "highest_NQR_line_MHz": 8.26}, "Sn": {"Vzz_1e21_V_per_m2": 5.3, "asymmetry": 0.61}}}, "structure": {"cell": {"a": 7.344, "b": 4.584, "c": 7.437}, "sites": [["Dy", "4c", 0.024, 0.25, 0.2119], ["Co", "4c", 0.3429, 0.25, 0.9335], ["Sn", "4c", 0.2084, 0.25, 0.6026]], "relaxed_in": "r²SCAN", "starting_structure": "a calculated one from the Materials Project"}, "ground_state": {"method": "r²SCAN", "program": "our DFT code", "energy_above_hull_meV_per_atom": 51, "magnetic_order_without_4f_moments": "antiferromagnetic"}, "notes_on_the_results": {"notes": ["In 10²¹ V/m², Vzz comes out as −7.9 (asymmetry 0.69) at Dy. That isn't given as a value, since the 4f electrons are frozen as a round shell, which leaves out their own gradient.", "By Löwdin's projections, Co's d orbitals hold 7.80 electrons, and dxy + dx²−y² − (dxz + dyz)/2 − dz² is +0.07, with z along the axis of Vzz. These counts move charge from anions to cations, so they compare only between sites with like neighbours, and to about 0.03 electron. A positive imbalance makes Vzz more positive, but uneven p orbitals, which aren't counted, often outweigh it.", "At Sn, a coarser mesh of k-points may change the gradient by up to a quarter, or by 0.04 × 10²¹ V/m² where it is small.", "The remaining notes are on the crystal's structure and ground state.", "Learned potentials relaxed some other structures of this formula and put them higher, and DFT didn't calculate them, so one may still be lower."]}, "run_times": {"this_property": ["Our DFT code, r²SCAN single point with electric field gradients, 2 runs (12 atoms, spin-polarised): 67 s (350 k-points) and 2.6 min (720 k-points) on 16 vCPUs (AMD EPYC).", "Our DFT code, r²SCAN single point (12 atoms, 350 k-points, spin-polarised): 79 s on 16 vCPUs (AMD EPYC).", "Together these used 80 vCPU-minutes."]}}